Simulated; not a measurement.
{"formula": "Ti4AlPN2", "space_group": "P-6m2", "property": "orbital make-up of the electronic states", "method": {"name": "r²SCAN, with Löwdin's projections of the states", "program": "our DFT code", "known_error": "In our tests on 61 crystals, our DFT code and VASP agreed within 0.05 eV on a centre and 1 point on a share nine times in ten, but another choice of orbitals often changes a share by 10 to 60% of itself, and typically moves a centre by 0.1 eV, or by 0.3 for an early metal's d and 0.7 for a metal's p."}, "notes": ["Our DFT code projects the states on free atoms' orbitals, made orthogonal by Löwdin's method, and our own script averages over energy, so counts and shares are approximate.", "A shell's centre is the mean energy of the middle 80% of its filled states, over all its element's atoms, and its marks are the means around their 10% and 90% points. Its count includes its share of the bonds, so a formally empty shell has one too.", "What a shell has below the lowest energy that is counted, as in the 2s bands of N, O and F, is left out, so its count can be short.", "Energies are from the Fermi level, and states are counted down to −12 eV. A shell may have gaps between its marks, so its centre is a mean and needn't be a level. Weight in a distant band can pull a mark far out, and the centre too.", "Densities of states are of both spins, and are converged to about 5%, except beside narrow peaks and in dips. Those at the Fermi level are averaged over about 0.1 eV, so beside a steep edge they take in its tail.", "The rest of the states lies in shells that aren't named, such as most elements' outer s, or in no orbital, as between the atoms. Most metals' empty p shells aren't projected on, so their neighbours' counts and shares take in part of that weight."], "structure": {"cell": {"a": 3.064, "c": 12.442}, "sites": [["Ti", "2g", 0, 0, 0.362], ["Ti", "2h", "1/3", "2/3", 0.1785], ["Al", "1a", 0, 0, 0], ["P", "1d", "1/3", "2/3", 0.5], ["N", "2i", "2/3", "1/3", 0.2673]], "relaxed_in": "r²SCAN", "starting_structure": "a calculated one from the Open Quantum Materials Database"}, "values": {"filled_shells": {"Ti 3d": {"electrons_per_atom": 2.8, "centre_eV": -2.79, "lower_mark_eV": -6.1, "upper_mark_eV": -0.5}, "Al 3p": {"electrons_per_atom": 2.3, "centre_eV": -2.85, "lower_mark_eV": -6.6, "upper_mark_eV": -1.2}, "P 3p": {"electrons_per_atom": 3.7, "centre_eV": -3.93, "lower_mark_eV": -6.4, "upper_mark_eV": -1.2}, "N 2p": {"electrons_per_atom": 4.1, "centre_eV": -5.51, "lower_mark_eV": -6.7, "upper_mark_eV": -4.5}}, "states_at_the_fermi_level_per_eV_per_atom": 0.32, "mean_states_per_eV_per_atom_in_ranges_from_the_fermi_level": {"−1.5 to 0 eV": 0.45, "−0.3 to 0 eV": 0.34, "0 to 0.3 eV": 0.33, "0 to 1.5 eV": 0.59}, "shares_at_the_fermi_level_percent": {"Ti 3d": 85, "Al 3p": 5, "N 2p": 2, "P 3p": 2, "the rest": 5}, "states_at_the_fermi_level_per_eV_per_atom_of_its_element": {"Ti 3d": 0.54, "Al 3p": 0.14, "P 3p": 0.046, "N 2p": 0.029}}, "ground_state": {"method": "r²SCAN", "program": "our DFT code", "energy_above_hull_meV_per_atom": 82, "magnetic_order": "none"}, "notes_on_the_results": {"notes": ["Within 1.5 eV of the Fermi level the density of states, per eV and atom and averaged over about 0.1 eV, is highest (0.86) at +1.20 eV. Within 1.5 eV of the Fermi level it is lowest (0.27) at −0.35 eV."]}, "run_times": {"this_property": ["Our DFT code, r²SCAN single point with density of states (8 atoms, 507 k-points, 3,750-point k-mesh for the density of states): 40 s on 4 vCPUs (AMD EPYC)."]}}